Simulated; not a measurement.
{"formula": "Hf3ZrO8", "space_group": "I-42m", "property": "shifts of the vibrations at Γ with pressure", "method": {"name": "harmonic modes at Γ, from force constants by perturbation theory in r²SCAN, in cells with 2% less and more volume, with the shape and atoms relaxed", "program": "The DFT code, with our own scripts for the modes and their slopes", "known_error": "In our tests on 14 insulators without moments, half of 62 measured slopes, all under 10 cm⁻¹ per GPa, were met within 0.4, and nine in ten within 1.1."}, "notes": ["A Grüneisen parameter is −d ln ν/d ln V, and a slope is that times the frequency over the bulk modulus, both at zero pressure and 0 K.", "In our tests, two codes' Grüneisen parameters differed by up to 0.15 for lines above 170 cm⁻¹, and mostly by up to 0.4 for those from 90 to 150, and none under 90 was compared. For a line near 90 cm⁻¹ that pressure softens fast, they were −5.9 and −4.4.", "Polar modes are taken at their transverse frequencies.", "The values leave out spin–orbit coupling.", "The remaining notes are on the crystal's structure and ground state.", "The gap in r²SCAN is typically 20 to 30% too narrow, by our tests."], "caution": "Some of these results are doubtful; see the notes after them.", "structure": {"cell": {"a": 5.067, "c": 10.419}, "sites": [["Hf", "2a", 0, 0, 0], ["Hf", "4d", 0, 0.5, 0.25], ["Zr", "2b", 0, 0, 0.5], ["O", "8i", 0.2487, 0.2487, 0.0985], ["O", "8i", 0.2498, 0.2498, 0.3478]], "relaxed_in": "r²SCAN", "starting_structure": "an ordered model of a disordered alloy, made by putting other elements into a structure from the Materials Project or the Crystallography Open Database and relaxing it with the learned potential PET-OMat"}, "values": {"highest_mode_slope_cm-1_per_GPa": 1.9, "highest_mode_gruneisen_parameter": 0.51, "least_gruneisen_parameter_of_modes_from_50_cm-1": null, "modes": [{"frequency_cm-1": 55, "symmetry": "B1", "allowed_in": "Raman", "gruneisen_parameter": 18.4, "slope_cm-1_per_GPa": 5.3, "kinetic_energy_and_motion": "Hf 83%, O 17%"}, {"frequency_cm-1": 70, "symmetry": "E", "allowed_in": "Raman and infrared", "gruneisen_parameter": 19.8, "slope_cm-1_per_GPa": 7.2, "kinetic_energy_and_motion": "O 89%; stretches Hf–O"}, {"frequency_cm-1": 78, "symmetry": "B2", "allowed_in": "Raman and infrared", "gruneisen_parameter": 10.7, "slope_cm-1_per_GPa": 4.4, "kinetic_energy_and_motion": "Hf 50%, Zr 31%, O 19%"}, {"frequency_cm-1": 108, "symmetry": "E", "allowed_in": "Raman and infrared", "gruneisen_parameter": 2.8, "slope_cm-1_per_GPa": 1.6, "kinetic_energy_and_motion": "Hf 83%"}, {"frequency_cm-1": 136, "symmetry": "A2", "allowed_in": "neither Raman nor infrared", "gruneisen_parameter": null, "slope_cm-1_per_GPa": null, "kinetic_energy_and_motion": "O 100%; stretches Hf–O"}, {"frequency_cm-1": 152, "symmetry": "A1", "allowed_in": "Raman", "gruneisen_parameter": null, "slope_cm-1_per_GPa": null, "kinetic_energy_and_motion": "O 100%"}, {"frequency_cm-1": 182, "symmetry": "E", "allowed_in": "Raman and infrared", "gruneisen_parameter": 1.34, "slope_cm-1_per_GPa": 1.3, "kinetic_energy_and_motion": "Hf 95%"}, {"frequency_cm-1": 225, "symmetry": "E", "allowed_in": "Raman and infrared", "gruneisen_parameter": 1.42, "slope_cm-1_per_GPa": 1.7, "kinetic_energy_and_motion": "Zr 65%, Hf 26%"}, {"frequency_cm-1": 241, "symmetry": "B2", "allowed_in": "Raman and infrared", "gruneisen_parameter": 2.45, "slope_cm-1_per_GPa": 3.1, "kinetic_energy_and_motion": "Hf 62%, Zr 22%, O 16%"}, {"frequency_cm-1": 289, "symmetry": "B1", "allowed_in": "Raman", "gruneisen_parameter": 0.44, "slope_cm-1_per_GPa": 0.7, "kinetic_energy_and_motion": "O 84%, Hf 16%"}, {"frequency_cm-1": 301, "symmetry": "B2", "allowed_in": "Raman and infrared", "gruneisen_parameter": 0.34, "slope_cm-1_per_GPa": 0.5, "kinetic_energy_and_motion": "O 73%, Zr 23%"}, {"frequency_cm-1": 310, "symmetry": "A1", "allowed_in": "Raman", "gruneisen_parameter": -1.54, "slope_cm-1_per_GPa": -2.5, "kinetic_energy_and_motion": "O 100%; stretches Hf–O"}, {"frequency_cm-1": 325, "symmetry": "B2", "allowed_in": "Raman and infrared", "gruneisen_parameter": 1.05, "slope_cm-1_per_GPa": 1.8, "kinetic_energy_and_motion": "O 80%; stretches Hf–O"}, {"frequency_cm-1": 445, "symmetry": "E", "allowed_in": "Raman and infrared", "gruneisen_parameter": 2.06, "slope_cm-1_per_GPa": 4.8, "kinetic_energy_and_motion": "O 99%"}, {"frequency_cm-1": 458, "symmetry": "E", "allowed_in": "Raman and infrared", "gruneisen_parameter": 0.67, "slope_cm-1_per_GPa": 1.6, "kinetic_energy_and_motion": "O 92%; stretches Hf–O"}, {"frequency_cm-1": 471, "symmetry": "E", "allowed_in": "Raman and infrared", "gruneisen_parameter": 1.25, "slope_cm-1_per_GPa": 3.1, "kinetic_energy_and_motion": "O 95%; stretches Hf–O"}, {"frequency_cm-1": 482, "symmetry": "E", "allowed_in": "Raman and infrared", "gruneisen_parameter": 1.27, "slope_cm-1_per_GPa": 3.2, "kinetic_energy_and_motion": "O 92%"}, {"frequency_cm-1": 601, "symmetry": "B2", "allowed_in": "Raman and infrared", "gruneisen_parameter": 1.02, "slope_cm-1_per_GPa": 3.2, "kinetic_energy_and_motion": "O 95%"}, {"frequency_cm-1": 619, "symmetry": "B2", "allowed_in": "Raman and infrared", "gruneisen_parameter": 0.99, "slope_cm-1_per_GPa": 3.2, "kinetic_energy_and_motion": "O 100%"}, {"frequency_cm-1": 624, "symmetry": "B1", "allowed_in": "Raman", "gruneisen_parameter": 0.95, "slope_cm-1_per_GPa": 3.1, "kinetic_energy_and_motion": "O 100%; stretches Hf–O"}, {"frequency_cm-1": 658, "symmetry": "A1", "allowed_in": "Raman", "gruneisen_parameter": 1.41, "slope_cm-1_per_GPa": 4.9, "kinetic_energy_and_motion": "O 100%; stretches Hf–O"}, {"frequency_cm-1": 668, "symmetry": "E", "allowed_in": "Raman and infrared", "gruneisen_parameter": 0.88, "slope_cm-1_per_GPa": 3.1, "kinetic_energy_and_motion": "O 99%; stretches Hf–O"}, {"frequency_cm-1": 716, "symmetry": "A1", "allowed_in": "Raman", "gruneisen_parameter": 0.52, "slope_cm-1_per_GPa": 1.9, "kinetic_energy_and_motion": "O 100%"}, {"frequency_cm-1": 718, "symmetry": "A2", "allowed_in": "neither Raman nor infrared", "gruneisen_parameter": 0.51, "slope_cm-1_per_GPa": 1.9, "kinetic_energy_and_motion": "O 100%; stretches Hf–O"}], "bulk_modulus_GPa": 191, "percent_change_of_axes_for_1_percent_of_volume": {"a": 0.24, "c": 0.52}}, "ground_state": {"method": "r²SCAN", "program": "dft", "energy_above_hull_meV_per_atom": 43, "magnetic_order": "none"}, "notes_on_the_results": {"notes": ["The lines at 136 and 152 cm⁻¹ move too unevenly on the two sides to have a single slope. Squeezing and stretching give Grüneisen parameters of 3.30 and 1.79 at 136 cm⁻¹; 2.59 and 1.41 at 152 cm⁻¹. Any other figure for such a line is the mean of the two sides', and counts as no value.", "A separate calculation of its harmonic spectrum, by frozen waves, found no imaginary mode at its own wavevectors."]}, "run_times": {"this_property": ["r²SCAN relaxation in a fixed cell, 5 runs (12 atoms, 288 k-points): from 7 s (1 step) to 14 s (5 steps) on 16 vCPUs (AMD EPYC), summing to 51 s.", "r²SCAN DFPT Γ-point phonons with their ground state, 3 runs (12 atoms, 75 k-points): 21 to 25 s each on 16 vCPUs (AMD EPYC), summing to 70 s.", "Together these used 32 vCPU-minutes."]}}